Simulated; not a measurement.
{"formula": "Hf3Zr3FeTe2", "space_group": "P-62m", "property": "magnetic moments under pressure", "method": {"name": "r²SCAN, from cells of slightly less and more volume with the shape and atoms relaxed, at 0 K", "program": "dft", "known_error": "In our tests of r²SCAN on three strongly magnetic metals, the net moment's fall with pressure was within 12% of the measured one in two of them, but three times too small in YFe₂, and in 29 crystals whose d ln m/d ln V was 1 or more, another meta-GGA found no magnetic order in half, and typically differed by a factor of two in the rest."}, "notes": ["The values leave out spin–orbit coupling.", "The remaining notes are on the crystal's structure and ground state.", "r²SCAN can give a metal moments that are too large, or that the real one lacks, and can choose the wrong order."], "caution": "The crystal's structure or ground state is in some doubt; see the notes after the results.", "structure": {"cell": {"a": 7.713, "c": 3.654}, "sites": [["Hf", "3f", 0.2366, 0, 0], ["Zr", "3g", 0.5938, 0, 0.5], ["Fe", "1b", 0, 0, 0.5], ["Te", "2c", "1/3", "2/3", 0]], "relaxed_in": "r²SCAN", "starting_structure": "a calculated one from the Open Quantum Materials Database"}, "values": {"log_moment_slope_with_log_volume": 2.54, "hydrostatic_bulk_modulus_GPa": 120}, "ground_state": {"method": "r²SCAN", "program": "dft", "energy_above_hull_meV_per_atom": 5, "magnetic_order": "ferromagnetic", "kind_of_order_is_decided_in_this_method": false}, "notes_on_the_results": {"notes": ["With 2% less and more volume (steps of 0.02 in ln V), and the shape and atoms relaxed, in the same magnetic order, the pressure changes by +2.50 and −2.31 GPa, which is a bulk modulus of 120 GPa. Each 1% of volume changes a by 0.29% and c by 0.43%.", "The integral of the spin density's size, which is 0.28 μB per atom, changes by −5.18% when squeezed and by +4.96% when stretched, so d ln m/d ln V is 2.54. The net moment changes by −0.083 and +0.068 μB per formula unit.", "The remaining notes are on the crystal's structure and ground state.", "The magnetic order is undecided, since an order that lay near or below parallel spins in rougher runs has no final run on this structure.", "A distortion to a lower symmetry shifts atoms by up to 0.06 Å, which is averaged out in the structure that is given."]}, "run_times": {"this_property": ["r²SCAN relaxation in a fixed cell, 6 runs (36 atoms, 112 k-points, spin-polarised): from 6.4 min (3 steps) to 15 min (5 steps) on 16 vCPUs, summing to 56 min."]}}